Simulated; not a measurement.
{"formula": "Na(CH4ON2)Cl·H2O", "space_group": "C2", "property": "phonon spectrum", "method": {"name": "harmonic phonons by finite displacements in r²SCAN+rVV10", "program": "The DFT code for the forces and phonopy 4.13 for the interpolation, with our own scripts for the force constants and sums", "known_error": "In our tests of r²SCAN on insulators without moments, the highest optical frequency at Γ, without any longitudinal shift, was typically 1.3% from the measured one (91 crystals) and the entropy at 298 K 1.2% (62), with nine in ten within about 6 and 4%, but one soft polar mode was 30% too low."}, "notes": ["The force constants are from frozen waves at 6 distinct wavevectors, on a superlattice that is at least 10 Å across.", "The LO–TO splitting is from Born charges and ε∞ found by perturbation theory with r²SCAN.", "The optical frequencies at Γ are without the shift of the longitudinal modes.", "The sums over the modes are given whether or not the crystal survives to each temperature, and leave out anharmonicity and thermal expansion.", "An instability between the calculated wavevectors could be missed, as could a weak one to a uniform strain.", "The Debye temperature is that of a Debye spectrum with the same mean frequency, and can lie far from the usual one, which rests on the sound waves.", "The dispersion's lines are in the reciprocal axes of the conventional cell, and run from Γ up to the wave that doubles the primitive cell. A point with * is interpolated, which is least sure for the lowest branches, and can make a real mode imaginary. At ζ = 0 the longitudinal modes have their shift for that direction.", "Wavevectors q are in the reciprocal axes of the conventional cell.", "The remaining notes are on the crystal's structure and ground state.", "The gap in r²SCAN+rVV10 is typically 20 to 30% too narrow, by our tests."], "caution": "Some of these results are doubtful; see the notes after them.", "structure": {"cell": {"a": 18.275, "b": 5.074, "c": 6.353, "beta": 109.27}, "sites": [["Na", "4c", 0, 0, 0.2379], ["C", "4c", 0.1622, 0.7943, 0.1704], ["O", "2a", 0, 0.3517, 0], ["O", "2b", 0, 0.6836, 0.5], ["O", "4c", 0.0895, 0.8001, 0.0839], ["N", "4c", 0.1976, 0.6233, 0.3338], ["N", "4c", 0.2073, 0.963, 0.105], ["H", "4c", 0.0433, 0.4763, 0.0413], ["H", "4c", 0.0441, 0.563, 0.5461], ["H", "4c", 0.165, 0.4971, 0.389], ["H", "4c", 0.1823, 0.0683, 0.9642], ["H", "4c", 0.2559, 0.6006, 0.3861], ["H", "4c", 0.2343, 0.4527, 0.8289], ["Cl", "4c", 0.117, 0.2161, 0.6066]], "relaxed_in": "r²SCAN+rVV10", "starting_structure": "a measured one from the Crystallography Open Database"}, "values": {"has_imaginary_modes": null, "highest_frequency_cm-1": 3615, "optical_frequencies_at_gamma_cm-1": [63, 64, 72, 76, 91, 91, 103, 106, 115, 130, 135, 141, 153, 167, 167, 170, 181, 184, 191, 192, 194, 200, 206, 233, 266, 303, 338, 351, 424, 434, 477, 510, 533, 536, 538, 565, 588, 589, 599, 615, 635, 644, 723, 728, 780, 783, 799, 1029, 1030, 1069, 1071, 1166, 1175, 1484, 1494, 1588, 1601, 1616, 1637, 1655, 1656, 1680, 1728, 3429, 3431, 3448, 3468, 3494, 3506, 3521, 3529, 3559, 3566, 3573, 3604], "highest_longitudinal_frequency_at_gamma_cm-1": 3615, "frequencies_at_zone_boundary_cm-1": {"q = (1, 0, 0)": [25, 35, 56, 57, 66, 68, 79, 86, 93, 101, 113, 122, 122, 125, 137, 156, 164, 166, 176, 180, 185, 188, 191, 192, 199, 236, 236, 266, 303, 340, 345, 424, 430, 489, 526, 527, 537, 538, 561, 588, 588, 597, 621, 625, 651, 723, 727, 780, 783, 799, 1028, 1030, 1069, 1071, 1168, 1176, 1484, 1493, 1590, 1608, 1625, 1638, 1655, 1670, 1694, 1724, 3429, 3430, 3452, 3462, 3503, 3506, 3520, 3558, 3559, 3566, 3573, 3614], "q = (1/2, 1/2, 0)": [43, 53, 58, 64, 71, 73, 80, 86, 95, 104, 112, 116, 128, 135, 138, 149, 156, 164, 174, 177, 180, 183, 195, 197, 207, 230, 233, 269, 291, 360, 374, 376, 477, 504, 520, 533, 535, 546, 549, 581, 582, 601, 603, 619, 643, 732, 734, 788, 789, 801, 1029, 1030, 1072, 1072, 1170, 1170, 1499, 1500, 1590, 1592, 1643, 1645, 1653, 1659, 1662, 1730, 3436, 3437, 3450, 3453, 3494, 3514, 3527, 3532, 3565, 3566, 3588, 3590], "q = (1, 0, 1/2)": [44, 52, 64, 66, 72, 75, 76, 80, 94, 107, 117, 118, 125, 137, 143, 151, 153, 158, 176, 177, 183, 187, 195, 196, 204, 209, 233, 260, 325, 332, 371, 408, 481, 493, 513, 532, 539, 554, 575, 580, 589, 591, 602, 610, 686, 731, 734, 781, 783, 793, 1029, 1030, 1069, 1071, 1170, 1171, 1492, 1494, 1594, 1595, 1628, 1639, 1658, 1668, 1673, 1723, 3435, 3438, 3457, 3458, 3498, 3504, 3517, 3536, 3559, 3573, 3582, 3595], "q = (0, 0, 1/2)": [45, 48, 62, 63, 70, 75, 77, 88, 108, 109, 113, 114, 131, 140, 146, 146, 157, 157, 167, 173, 176, 188, 193, 197, 209, 209, 234, 258, 325, 333, 369, 411, 473, 501, 529, 532, 536, 542, 576, 578, 591, 597, 598, 610, 682, 730, 737, 782, 782, 794, 1030, 1030, 1069, 1071, 1171, 1171, 1492, 1494, 1592, 1600, 1625, 1640, 1656, 1668, 1675, 1722, 3435, 3442, 3450, 3461, 3498, 3504, 3518, 3531, 3559, 3573, 3584, 3596], "q = (1/2, 1/2, 1/2)": [50, 53, 55, 63, 66, 75, 85, 89, 94, 101, 108, 116, 122, 130, 141, 142, 158, 168, 174, 179, 179, 188, 199, 203, 209, 225, 229, 246, 325, 334, 381, 382, 476, 502, 522, 534, 536, 541, 567, 575, 593, 596, 601, 602, 686, 729, 729, 786, 788, 789, 1030, 1030, 1072, 1072, 1170, 1170, 1498, 1499, 1593, 1596, 1638, 1638, 1655, 1659, 1666, 1725, 3430, 3430, 3455, 3457, 3494, 3513, 3524, 3532, 3564, 3565, 3588, 3588]}, "dispersion_cm-1": {"(ζ, 0, 0)": {"ζ = 0": [0, 0, 0, 63, 65, 72, 76, 91, 92, 103, 106, 115, 130, 135, 149, 155, 167, 168, 170, 181, 184, 191, 192, 194, 206, 225, 233, 266, 303, 338, 351, 424, 434, 479, 512, 536, 538, 538, 566, 589, 589, 599, 615, 635, 645, 723, 728, 780, 783, 799, 1029, 1030, 1069, 1071, 1168, 1175, 1484, 1494, 1588, 1611, 1629, 1637, 1656, 1675, 1680, 1728, 3430, 3431, 3451, 3468, 3500, 3506, 3521, 3557, 3559, 3566, 3573, 3614], "ζ = 1/2*": [15, 22, 55, 60, 63, 69, 75, 80, 91, 99, 111, 120, 124, 133, 151, 156, 165, 168, 173, 176, 184, 185, 192, 196, 203, 230, 236, 266, 303, 339, 348, 424, 432, 484, 517, 534, 537, 539, 564, 588, 589, 598, 617, 630, 648, 723, 727, 780, 783, 799, 1029, 1030, 1069, 1071, 1168, 1176, 1484, 1494, 1589, 1610, 1627, 1637, 1656, 1671, 1689, 1726, 3430, 3431, 3451, 3465, 3501, 3506, 3520, 3557, 3559, 3566, 3573, 3614], "ζ = 1": [25, 35, 56, 57, 66, 68, 79, 86, 93, 101, 113, 122, 122, 125, 137, 156, 164, 166, 176, 180, 185, 188, 191, 192, 199, 236, 236, 266, 303, 340, 345, 424, 430, 489, 526, 527, 537, 538, 561, 588, 588, 597, 621, 625, 651, 723, 727, 780, 783, 799, 1028, 1030, 1069, 1071, 1168, 1176, 1484, 1493, 1590, 1608, 1625, 1638, 1655, 1670, 1694, 1724, 3429, 3430, 3452, 3462, 3503, 3506, 3520, 3558, 3559, 3566, 3573, 3614]}, "(0, ζ, 0)": {"ζ = 0": [0, 0, 0, 64, 64, 72, 76, 91, 92, 103, 107, 116, 130, 136, 141, 153, 167, 168, 171, 184, 185, 192, 194, 200, 206, 212, 234, 266, 304, 340, 359, 424, 477, 480, 510, 533, 536, 538, 565, 588, 591, 599, 615, 635, 644, 723, 729, 780, 783, 799, 1029, 1030, 1070, 1071, 1166, 1176, 1489, 1494, 1589, 1601, 1616, 1646, 1655, 1662, 1684, 1735, 3429, 3435, 3448, 3469, 3494, 3512, 3529, 3531, 3564, 3566, 3578, 3604], "ζ = 1/2*": [42, 55, 58, 64, 72, 74, 79, 88, 90, 104, 113, 115, 132, 133, 143, 145, 154, 163, 173, 174, 179, 189, 194, 196, 207, 229, 233, 269, 291, 360, 374, 376, 476, 510, 516, 533, 533, 545, 551, 582, 582, 602, 602, 619, 643, 732, 734, 788, 789, 801, 1029, 1029, 1072, 1072, 1170, 1170, 1499, 1500, 1590, 1592, 1643, 1644, 1653, 1659, 1663, 1730, 3436, 3437, 3450, 3454, 3494, 3513, 3527, 3532, 3565, 3566, 3588, 3590], "ζ = 1": [25, 35, 56, 57, 66, 68, 79, 86, 93, 101, 113, 122, 122, 125, 137, 156, 164, 166, 176, 180, 185, 188, 191, 192, 199, 236, 236, 266, 303, 340, 345, 424, 430, 489, 526, 527, 537, 538, 561, 588, 588, 597, 621, 625, 651, 723, 727, 780, 783, 799, 1028, 1030, 1069, 1071, 1168, 1176, 1484, 1493, 1590, 1608, 1625, 1638, 1655, 1670, 1694, 1724, 3429, 3430, 3452, 3462, 3503, 3506, 3520, 3558, 3559, 3566, 3573, 3614]}, "(0, 0, ζ)": {"ζ = 0": [0, 0, 0, 63, 65, 72, 76, 91, 91, 103, 106, 115, 132, 135, 144, 153, 167, 168, 170, 181, 184, 191, 192, 200, 205, 210, 233, 273, 303, 338, 351, 434, 468, 482, 510, 535, 536, 538, 567, 588, 589, 601, 615, 635, 668, 723, 728, 780, 783, 805, 1029, 1030, 1069, 1071, 1166, 1175, 1484, 1499, 1588, 1607, 1623, 1637, 1656, 1662, 1680, 1728, 3431, 3439, 3448, 3468, 3496, 3506, 3521, 3531, 3559, 3573, 3575, 3607], "ζ = 1/4*": [30, 36, 54, 58, 69, 72, 80, 85, 94, 104, 110, 120, 126, 140, 143, 155, 156, 162, 171, 176, 181, 192, 193, 201, 205, 209, 233, 265, 313, 339, 357, 424, 472, 490, 511, 534, 539, 549, 565, 586, 590, 593, 610, 624, 675, 727, 732, 781, 783, 800, 1029, 1030, 1069, 1071, 1168, 1174, 1487, 1498, 1590, 1604, 1624, 1639, 1656, 1664, 1678, 1725, 3433, 3440, 3448, 3465, 3497, 3505, 3519, 3531, 3559, 3573, 3578, 3603], "ζ = 1/2": [45, 48, 62, 63, 70, 75, 77, 88, 108, 109, 113, 114, 131, 140, 146, 146, 157, 157, 167, 173, 176, 188, 193, 197, 209, 209, 234, 258, 325, 333, 369, 411, 473, 501, 529, 532, 536, 542, 576, 578, 591, 597, 598, 610, 682, 730, 737, 782, 782, 794, 1030, 1030, 1069, 1071, 1171, 1171, 1492, 1494, 1592, 1600, 1625, 1640, 1656, 1668, 1675, 1722, 3435, 3442, 3450, 3461, 3498, 3504, 3518, 3531, 3559, 3573, 3584, 3596]}}, "density_of_states": {"bin_width_cm-1": 200, "percent_of_modes": [30, 10, 13, 10, 0, 8, 0, 5, 8, 0, 0, 0, 0, 0, 0, 0, 0, 15, 0]}, "mean_frequency_cm-1": 1042, "mean_frequency_by_element_cm-1": {"Na": 184, "C": 1002, "O": 431, "N": 627, "H": 1686, "Cl": 130}, "debye_temperature_of_the_mean_frequency_K": 1999, "widest_gap_cm-1": 1694, "branch_groups": [{"branches": 27, "range_cm-1": [0, 236], "kinetic_energy_percent": {"O": 26, "N": 24, "Cl": 22, "Na": 18}}, {"branches": 1, "range_cm-1": [246, 273], "kinetic_energy_percent": {"O": 48, "Na": 46}}, {"branches": 1, "range_cm-1": [291, 325], "kinetic_energy_percent": {"O": 67, "Na": 19}}, {"branches": 15, "range_cm-1": [332, 635], "kinetic_energy_percent": {"H": 71, "N": 12, "O": 12}}, {"branches": 1, "range_cm-1": [643, 686], "kinetic_energy_percent": {"H": 92}}, {"branches": 2, "range_cm-1": [723, 737], "kinetic_energy_percent": {"H": 79, "C": 16}}, {"branches": 3, "range_cm-1": [780, 806], "kinetic_energy_percent": {"H": 46, "C": 41}}, {"branches": 2, "range_cm-1": [1028, 1030], "kinetic_energy_percent": {"N": 62, "H": 19, "O": 18}}, {"branches": 2, "range_cm-1": [1069, 1072], "kinetic_energy_percent": {"H": 70, "N": 26}}, {"branches": 2, "range_cm-1": [1166, 1176], "kinetic_energy_percent": {"H": 58, "O": 23, "N": 19}}, {"branches": 2, "range_cm-1": [1484, 1501], "kinetic_energy_percent": {"C": 52, "H": 40}}, {"branches": 7, "range_cm-1": [1588, 1694], "kinetic_energy_percent": {"H": 61, "C": 22, "N": 11}}, {"branches": 1, "range_cm-1": [1722, 1735], "kinetic_energy_percent": {"H": 71, "C": 16}}, {"branches": 4, "range_cm-1": [3429, 3469], "kinetic_energy_percent": {"H": 96}}, {"branches": 8, "range_cm-1": [3494, 3615], "kinetic_energy_percent": {"H": 92}}], "zero_point_energy_meV_per_atom": 193.8, "vibrational_free_energy_meV_per_atom": {"50 K": 193, "100 K": 192, "200 K": 183, "298 K": 169, "600 K": 101, "1000 K": -29}, "vibrational_entropy_J_per_K_mol_atoms": {"50 K": 1.9, "100 K": 5.4, "200 K": 11.3, "298 K": 16.0, "600 K": 26.5, "1000 K": 35.9}, "isochoric_heat_capacity_J_per_K_mol_atoms": {"50 K": 3.4, "100 K": 6.7, "200 K": 10.4, "298 K": 12.9, "600 K": 17.1, "1000 K": 19.8}, "isochoric_specific_heat_at_298_K_J_per_g_K": 1.22, "mean_on_site_force_constant_N_per_m": {"Na": 55, "C": 956, "O": 489, "N": 863, "H": 268, "Cl": 43}, "rms_displacement_along_one_axis_at_298_K_Å": null, "rms_displacement_along_one_axis_at_0_K_Å": null, "rms_displacement_by_axis_at_298_K_Å": null}, "ground_state": {"method": "r²SCAN+rVV10", "program": "dft", "energy_above_hull_meV_per_atom": 20, "magnetic_order": "none"}, "notes_on_the_results": {"notes": ["The zone's boundary is listed only where a wave doubles the cell. The softest mode there has 31% of its kinetic energy on Cl, 30% on O and 22% on Na, and moves the atoms mostly along b.", "A mode at Γ or on the zone's boundary is too soft, beside the calculation's noise, to be sure of its frequency or that it's real, so the displacements are unsettled and may be far off, and the sums at 50 to 200 K are less sure than the rest.", "The remaining notes are on the crystal's structure and ground state.", "Its volume ends 6% smaller than in the measured structure from which it began. The calculation leaves out thermal and zero-point expansion."]}, "run_times": {"this_property": ["r²SCAN+rVV10 single point (26 atoms, 48 k-points): 26 s on 4 vCPUs (AMD EPYC).", "r²SCAN+rVV10 single point, 356 runs: from 4 s (26 atoms, 48 k-points) to 19 s (52 atoms, 24 k-points) on 16 vCPUs, summing to 72 min.", "r²SCAN DFPT permittivity and Born charges with their ground state (26 atoms, 36 k-points, further k-points of its own for the field's response): 12 s on 16 vCPUs (AMD EPYC).", "phonopy, phonon spectrum and thermal properties from given force constants (26 atoms): 14 s on 4 vCPUs (AMD EPYC).", "phonopy, phonon density of states from given force constants (26 atoms): 6 s on 4 vCPUs (AMD EPYC).", "phonopy, phonon dispersion from given force constants (26 atoms): 2 s on 4 vCPUs (AMD EPYC).", "Together these used 19 vCPU-hours."]}}